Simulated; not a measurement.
{"material": "amorphous SiO₂/largely crystalline HfO₂ with an oxide layer of 75% In and 25% Ta", "family": "dipole layers between amorphous silica and largely crystalline hafnia", "design": {"dopant": "Ta", "codopant": "In", "share": 75}, "added_cations_1e14_per_cm2": {"In": 5.44, "Ta": 1.81}, "method": "Learned potentials made this structure. NEP89 quenched the two films, and PET-MAD relaxed them, and then, with every mass set to 25 u, melted the middle of the stack at 5000 K, held it at 3200 K for 4.5 ps, cooled it to 1400 K in 9 ps and then to 100 K, and relaxed it. r²SCAN at 500 eV (PAW, Γ point, dipole correction) then relaxed it for up to 12 steps, towards 0.12 eV/Å. Atoms tagged 0 stayed where the potentials put them, and those tagged 2 moved as one body. The undoped stacks' and crystalline oxides' values were calculated beforehand in the DFT code, with the same PAW files. A threshold shift is the vacuum step of a blank, which is the same stack with a layer of HfO₂, less this stack's.", "check_against_measurements": "This method missed its check: for six elements, differences between mean shifts were 0.32 V off, where 0.25 was allowed and predicting no change gives 0.44. That supports a large change's direction, and not its size. The other quantities are unchecked. No measured shift was compared for In.", "limits": "There is no silicon channel, gate metal or fixed charge, and the layer was put at the interface by hand. The potentials have no explicit long-range electrostatics. PET-MAD's energies favour large dipoles more than r²SCAN's do, so it probably exaggerates differences between layers. The slab's free faces can set its gap. The melt's height is fixed by an assumed volume for each oxide, which the added thickness mostly repeats.", "note": "This is one small glass. Its step scatters from glass to glass by 0.6 to 1.2 V, depending on the layer, so only the mean of many is a prediction. A state's shares are as the DFT code divides it among the atoms, and another division would give other shares.", "zero_of_the_shifts": "The blank only adds HfO₂ to HfO₂, which should shift nothing, yet its vacuum step lies 0.26 ± 0.05 V from that of the stack with no layer, for an unknown cause. So the zero of these shifts is unsure by about that much, and those from the blank were mostly more negative than the measured ones. This layer's mean shift is negative from the blank and positive from the stack with no layer, so the calculation doesn't show which way it moves a threshold.", "threshold_shift_of_all_cells_V": {"mean": -0.159, "standard_error": 0.066, "cells": 127, "mean_from_the_stack_with_no_layer": 0.106}, "r2SCAN": {"vacuum_step_hafnia_less_silica_eV": -1.299, "slab_gap_eV": 2.682, "highest_filled_state_shares": {"Si": 0.0, "O": 0.95, "Hf": 0.04, "Ta": 0.0, "In": 0.0}, "lowest_empty_state_shares": {"Si": 0.04, "O": 0.46, "Hf": 0.0, "Ta": 0.0, "In": 0.5}, "threshold_shift_V": -0.634, "largest_force_left_eV_per_angstrom": 0.109, "dopants": {"In": {"effective_coordination_number": 4.32, "oxygen_bond_angstrom": 2.085, "share_of_its_oxygens_on_Si": 0.42, "share_of_its_oxygens_on_Hf": 0.5}, "Ta": {"effective_coordination_number": 4.52, "oxygen_bond_angstrom": 1.91, "share_of_its_oxygens_on_Si": 0.22, "share_of_its_oxygens_on_Hf": 0.33}}, "Si_O_Si_bridges": 42, "oxygens_on_one_Si": 12, "O_O_bonds": 0}, "structure_from_the_learned_potentials": {"cell_angstrom": [10.5, 10.5, 29.0], "elements": "Si O O O O Si Si O O O Si O Si O O Si Si O Si Si O O O O O O O Si O O Si O O O O O O O Si O Si Si O O Si O Si O O O O Si O O O O Si O O O Si O O Si O O Si O O Si Si Si O Hf Hf O O O O O O O O Hf O Hf O O O O O Hf O Hf O Hf O O O O O Hf Hf O O Hf Hf O O O O O Hf Hf O O O O Hf Hf O O O O Hf Hf O O O O Hf Hf O O Hf Hf O Hf Hf O O O Hf O Ta O O In In O O O O O In In O O O O In O Ta In O O", "tags": "0000010110110111001010101011001011000011011001010110110111100001101001002212221211111122212121211221211122121112221111221221121112222221122122111111111111111111111111", "positions_angstrom": [[2.89, 8.423, 5.692], [7.888, 6.806, 6.04], [8.286, 2.009, 7.018], [9.665, 8.575, 5.544], [4.387, 8.602, 5.117], [9.096, 0.737, 12.344], [6.776, 9.222, 8.574], [4.152, 3.492, 9.669], [0.324, 4.695, 12.537], [8.072, 8.752, 7.71], [8.904, 1.113, 15.216], [10.461, 6.061, 10.31], [1.938, 3.24, 6.759], [7.192, 0.038, 9.432], [9.287, 4.84, 14.909], [9.304, 5.074, 9.715], [1.843, 8.073, 8.233], [3.144, 2.26, 6.279], [6.507, 7.532, 14.079], [1.388, 6.0, 6.234], [6.028, 2.09, 10.468], [4.971, 0.527, 5.527], [9.554, 9.723, 12.495], [1.742, 9.541, 5.335], [8.125, 5.001, 10.856], [8.966, 5.626, 8.228], [7.942, 6.615, 13.904], [9.134, 6.484, 15.097], [0.643, 9.047, 7.692], [0.4, 2.81, 6.455], [0.093, 2.137, 9.893], [2.182, 4.626, 5.996], [4.036, 7.847, 11.28], [9.321, 1.645, 13.705], [7.006, 9.18, 5.282], [5.868, 2.868, 5.971], [1.496, 6.551, 7.765], [10.315, 5.756, 5.936], [2.466, 8.163, 11.312], [6.25, 8.184, 9.757], [8.16, 8.385, 6.115], [6.533, 0.614, 10.806], [7.51, 0.753, 12.056], [10.125, 0.452, 6.064], [8.85, 5.644, 6.605], [9.953, 3.59, 9.582], [0.329, 9.528, 6.154], [2.0, 8.314, 9.786], [4.987, 1.571, 8.03], [9.828, 1.48, 11.129], [1.662, 6.968, 12.049], [9.874, 1.693, 7.036], [3.076, 2.05, 13.897], [5.33, 10.102, 11.258], [2.157, 7.042, 5.257], [6.29, 7.905, 12.495], [5.517, 8.465, 11.199], [2.27, 4.814, 10.708], [2.038, 9.465, 12.18], [5.635, 9.435, 7.447], [4.702, 1.822, 6.438], [6.578, 3.609, 8.333], [3.113, 8.473, 7.309], [1.05, 5.59, 11.428], [9.866, 10.331, 15.532], [1.97, 3.516, 8.344], [2.554, 3.504, 9.828], [10.328, 1.296, 8.521], [8.047, 4.34, 6.141], [5.446, 2.718, 9.111], [7.188, 3.207, 6.863], [5.518, 9.542, 5.833], [3.51, 2.15, 22.056], [0.01, 0.68, 23.449], [5.366, 7.684, 18.482], [7.006, 2.149, 22.06], [5.255, 4.637, 23.826], [5.261, 7.078, 23.876], [5.094, 8.814, 20.124], [5.262, 9.886, 23.822], [2.54, 9.512, 17.994], [1.874, 9.693, 14.967], [8.926, 8.749, 20.216], [3.416, 10.366, 19.782], [5.373, 0.772, 19.92], [0.06, 4.968, 19.737], [0.007, 4.678, 21.868], [0.004, 7.401, 22.063], [0.015, 9.929, 21.864], [10.457, 0.94, 18.17], [1.762, 9.884, 23.82], [1.79, 7.571, 18.597], [3.507, 4.678, 21.87], [3.634, 4.96, 19.698], [0.008, 2.152, 22.062], [6.918, 4.898, 19.672], [4.848, 3.891, 15.132], [3.508, 7.399, 22.066], [8.756, 4.637, 23.824], [8.657, 6.023, 19.664], [7.012, 7.397, 22.057], [1.108, 10.33, 16.721], [8.929, 7.543, 18.357], [0.212, 6.364, 18.202], [1.762, 1.825, 23.872], [3.511, 0.679, 23.447], [5.368, 2.204, 18.415], [8.754, 7.082, 23.883], [8.611, 6.962, 16.498], [10.463, 3.658, 18.126], [8.834, 3.528, 20.156], [3.514, 9.924, 21.865], [7.008, 5.931, 23.453], [8.756, 3.267, 22.351], [5.26, 3.521, 20.177], [1.848, 1.684, 16.522], [7.338, 0.847, 15.277], [5.247, 6.11, 20.041], [7.007, 0.682, 23.451], [8.758, 8.517, 22.348], [7.209, 8.635, 18.426], [1.756, 4.634, 23.824], [8.762, 9.89, 23.816], [7.071, 3.488, 18.228], [8.724, 2.243, 18.475], [1.757, 8.515, 22.348], [0.048, 8.873, 18.068], [1.637, 0.774, 20.215], [1.718, 8.726, 20.244], [5.256, 1.83, 23.878], [5.257, 3.269, 22.351], [5.261, 8.515, 22.349], [1.752, 7.076, 23.878], [7.008, 9.927, 21.868], [0.003, 5.93, 23.454], [7.072, 10.174, 19.746], [1.786, 3.658, 20.156], [1.759, 3.267, 22.348], [3.505, 5.929, 23.456], [8.752, 0.829, 20.003], [8.756, 1.83, 23.878], [7.009, 4.675, 21.869], [10.483, 10.149, 19.82], [5.086, 9.14, 17.08], [5.836, 10.246, 15.751], [1.664, 2.246, 10.403], [7.097, 0.954, 18.07], [5.024, 5.447, 16.399], [1.601, 2.281, 18.641], [10.474, 7.173, 14.593], [3.486, 1.558, 18.7], [4.825, 10.1, 14.254], [3.572, 6.702, 17.991], [1.91, 6.082, 19.979], [8.83, 4.952, 12.749], [0.209, 3.738, 15.978], [6.435, 6.07, 17.862], [9.203, 2.316, 16.276], [2.141, 4.155, 15.736], [4.127, 3.992, 17.876], [0.32, 8.971, 13.808], [4.809, 1.462, 16.416], [3.46, 2.761, 15.554], [3.07, 0.096, 13.485], [6.937, 8.786, 14.991], [5.367, 6.672, 14.774]]}, "structure_after_r2SCAN": {"cell_angstrom": [10.5, 10.5, 29.0], "elements": "Si O O O O Si Si O O O Si O Si O O Si Si O Si Si O O O O O O O Si O O Si O O O O O O O Si O Si Si O O Si O Si O O O O Si O O O O Si O O O Si O O Si O O Si O O Si Si Si O Hf Hf O O O O O O O O Hf O Hf O O O O O Hf O Hf O Hf O O O O O Hf Hf O O Hf Hf O O O O O Hf Hf O O O O Hf Hf O O O O Hf Hf O O O O Hf Hf O O Hf Hf O Hf Hf O O O Hf O Ta O O In In O O O O O In In O O O O In O Ta In O O", "tags": "0000010110110111001010101011001011000011011001010110110111100001101001002212221211111122212121211221211122121112221111221221121112222221122122111111111111111111111111", "positions_angstrom": [[2.89, 8.423, 5.692], [7.888, 6.806, 6.04], [8.286, 2.009, 7.018], [9.665, 8.575, 5.544], [4.387, 8.602, 5.117], [9.195, 0.744, 12.294], [6.776, 9.222, 8.574], [4.174, 3.472, 9.676], [0.454, 4.667, 12.489], [8.072, 8.752, 7.71], [9.302, 1.198, 15.125], [10.485, 6.096, 10.317], [1.938, 3.24, 6.759], [7.204, 0.023, 9.444], [9.599, 4.92, 14.878], [9.339, 5.095, 9.714], [1.843, 8.073, 8.233], [3.144, 2.26, 6.279], [6.813, 7.594, 14.011], [1.388, 6.0, 6.234], [6.046, 2.06, 10.475], [4.971, 0.527, 5.527], [9.718, 9.756, 12.457], [1.742, 9.541, 5.335], [8.191, 4.976, 10.875], [8.966, 5.626, 8.228], [8.211, 6.636, 13.837], [9.454, 6.568, 14.991], [0.643, 9.047, 7.692], [0.4, 2.81, 6.455], [0.121, 2.173, 9.86], [2.182, 4.626, 5.996], [4.15, 7.793, 11.332], [9.546, 1.714, 13.581], [7.006, 9.18, 5.282], [5.868, 2.868, 5.971], [1.496, 6.551, 7.765], [10.315, 5.756, 5.936], [2.585, 8.147, 11.284], [6.27, 8.168, 9.732], [8.16, 8.385, 6.115], [6.591, 0.603, 10.834], [7.589, 0.718, 12.072], [10.125, 0.452, 6.064], [8.85, 5.644, 6.605], [10.013, 3.631, 9.533], [0.329, 9.528, 6.154], [2.11, 8.293, 9.767], [4.987, 1.571, 8.03], [9.793, 1.514, 11.037], [1.739, 6.991, 12.016], [9.874, 1.693, 7.036], [3.562, 2.034, 13.68], [5.382, 10.078, 11.298], [2.157, 7.042, 5.257], [6.499, 7.912, 12.435], [5.617, 8.432, 11.203], [2.328, 4.879, 10.629], [2.221, 9.506, 12.09], [5.635, 9.435, 7.447], [4.702, 1.822, 6.438], [6.578, 3.609, 8.333], [3.113, 8.473, 7.309], [1.117, 5.621, 11.394], [10.302, 10.441, 15.4], [1.97, 3.516, 8.344], [2.579, 3.523, 9.817], [10.328, 1.296, 8.521], [8.047, 4.34, 6.141], [5.466, 2.702, 9.118], [7.188, 3.207, 6.863], [5.518, 9.542, 5.833], [4.034, 2.217, 21.899], [0.533, 0.747, 23.292], [5.889, 7.733, 18.352], [7.529, 2.217, 21.904], [5.779, 4.704, 23.669], [5.784, 7.145, 23.72], [5.603, 8.875, 19.98], [5.785, 9.954, 23.665], [3.018, 9.594, 17.826], [2.259, 9.722, 14.806], [9.457, 8.818, 20.062], [3.929, 10.419, 19.627], [5.879, 0.839, 19.786], [0.561, 5.041, 19.584], [0.53, 4.745, 21.712], [0.528, 7.468, 21.907], [0.539, 9.996, 21.708], [10.975, 1.03, 18.019], [2.286, 9.951, 23.663], [2.3, 7.646, 18.429], [4.031, 4.745, 21.714], [4.127, 5.037, 19.579], [0.532, 2.219, 21.906], [7.421, 4.967, 19.518], [5.293, 3.951, 14.965], [4.032, 7.466, 21.91], [9.28, 4.704, 23.668], [9.162, 6.087, 19.517], [7.536, 7.464, 21.901], [1.6, 10.407, 16.568], [9.45, 7.627, 18.241], [0.712, 6.441, 18.052], [2.286, 1.893, 23.716], [4.034, 0.747, 23.29], [5.865, 2.268, 18.281], [9.278, 7.149, 23.727], [9.009, 7.091, 16.401], [10.98, 3.746, 17.962], [9.367, 3.597, 19.999], [4.038, 9.991, 21.709], [7.532, 5.998, 23.296], [9.28, 3.334, 22.194], [5.77, 3.588, 20.019], [2.372, 1.746, 16.354], [7.749, 0.904, 15.25], [5.752, 6.182, 19.911], [7.531, 0.749, 23.295], [9.281, 8.584, 22.192], [7.708, 8.682, 18.309], [2.279, 4.701, 23.668], [9.286, 9.957, 23.66], [7.573, 3.548, 18.088], [9.23, 2.314, 18.343], [2.281, 8.582, 22.192], [0.551, 8.955, 17.904], [2.154, 0.845, 20.056], [2.249, 8.792, 20.081], [5.78, 1.897, 23.722], [5.781, 3.336, 22.194], [5.785, 8.582, 22.193], [2.276, 7.143, 23.722], [7.532, 9.994, 21.711], [0.527, 5.997, 23.298], [7.574, 10.244, 19.601], [2.302, 3.726, 20.002], [2.282, 3.335, 22.192], [4.029, 5.996, 23.299], [9.271, 0.894, 19.856], [9.28, 1.897, 23.721], [7.533, 4.742, 21.713], [11.002, 10.231, 19.672], [5.553, 9.278, 17.043], [6.228, 10.309, 15.636], [1.68, 2.28, 10.41], [7.598, 1.028, 17.955], [5.418, 5.47, 16.314], [2.129, 2.362, 18.471], [10.774, 7.248, 14.436], [3.997, 1.606, 18.557], [5.166, 10.097, 14.186], [4.078, 6.784, 17.832], [2.415, 6.161, 19.819], [8.96, 4.874, 12.748], [0.643, 3.868, 15.819], [6.9, 6.087, 17.721], [9.668, 2.405, 16.15], [2.584, 4.191, 15.472], [4.568, 4.054, 17.755], [0.599, 9.082, 13.715], [5.257, 1.547, 16.252], [3.909, 2.789, 15.319], [3.47, 0.06, 13.286], [7.333, 8.861, 14.853], [5.666, 6.804, 14.774]]}, "run_times": ["melt and quench of 2 cells with the learned potential PET-MAD, 64 runs (166 atoms): 2,047 to 6,101 s each on 4 vCPUs (AMD EPYC, Intel Xeon).", "r²SCAN relaxation, 128 runs (166 atoms): 127 to 1,337 s each on 16 vCPUs (AMD EPYC, Intel Xeon).", "HSE06 single point, 4 runs (166 atoms): 655 to 1,292 s each on 16 vCPUs (AMD EPYC, Intel Xeon)."]}